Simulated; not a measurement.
{"material": "amorphous In₆₇Al₃₃ oxide", "family": "amorphous oxide semiconductors", "design": {"base": "In", "second": "Al", "second_percent": 33, "third": null, "third_percent": 0, "fourth": null, "fourth_percent": 0}, "nominal_atomic_percent": {"Al": 13.2, "In": 26.8, "O": 60.0}, "method": "One cell of this glass, which learned potentials quenched from the melt and DFT then relaxed. One cell's values scatter about the glass's. Springs kept the hot anions from pairing. So fast a quench leaves more disorder than a real glass has, and the composition may really crystallise or unmix. VASP then calculated the cells in r²SCAN+rVV10 at one k-point, without spin. A cell counts as relaxed if no force is over 0.15 eV/Å. A learned potential proposes how the ions follow a strain or a field, and directions in which it slides are pinned. That can leave one cell's modulus a fifth too high. The moduli are Voigt's averages, an upper bound. Neighbours are counted within 1.32 times the cation's usual distance to its three nearest anions, and their means are over the cations. The mean bond length averages each kind of bond's median. The formation energy is from the elements' crystals and molecules, whose runs had their own cutoff and k-meshes, with no correction. The electrons' responses are plain r²SCAN's. The spectrum is of independent electrons on a finer mesh, with the empty bands raised by HSE06's shift. Tauc's line is fitted where α is 30,000 to 200,000 per cm, and no gap is given where it ends well below the cells' lowest transitions. The index is at 633 nm, from ε∞ in a finite field, with that spectrum's dispersion.", "check_against_measurements": {"summary": "Against measurements on dense films and bulk glasses of oxides and oxynitrides, this method's mean error, and its root-mean-square error in a change, were: density 1% low and 5% (45 cases); Young's modulus 18% low and 21% (29 cases); index 1% high and 3% (34 cases); dielectric constant κ 3% low and 37% (76 cases); Tauc gap 13% low and 23% (31 cases, and 1 with no value). Over amorphous materials of all sorts, they were 1% high and 2% for 50 bond lengths, and 1% high and 13% for 53 coordination numbers. No formation energy or thermal conductivity was compared.", "properties": {"density": {"bar": "met", "least_change_taken_as_resolved": "12%"}, "Young's modulus": {"bar": "missed, with an error in a change of 21% (23% among films), against a bar of 11% and 64% for predicting no change", "least_change_taken_as_resolved": "26%"}, "refractive index": {"bar": "missed, with an error in a change of 4.1% among films, against a bar of 3.5% and 19% for predicting no change", "least_change_taken_as_resolved": "7%"}, "dielectric constant κ": {"bar": "missed, with an error in a change of 37% (45% among films), against a bar of 15% and 90% for predicting no change", "least_change_taken_as_resolved": "57%"}, "mean bond length": {"bar": "missed, with an error in a change of 2.7% among films, against a bar of 2% and 22% for predicting no change", "least_change_taken_as_resolved": "4%"}, "mean coordination number": {"bar": "missed, with an error in a change of 13% (15% among films), against a bar of 10% and 69% for predicting no change", "least_change_taken_as_resolved": "17%"}}}, "atoms_in_the_cell": {"Al": 13, "In": 27, "O": 60}, "density_g_per_cm3": 5.827, "youngs_modulus_gpa": 111.525, "mean_coordination": 5.25, "mean_bond_length_angstrom": 2.048, "formation_energy_ev_per_atom": -2.226, "static_dielectric_constant": 13.563, "refractive_index": 1.975, "bulk_modulus_gpa": 106.214, "shear_modulus_gpa": 42.085, "electronic_dielectric_constant": 3.736, "hse06_gap_between_levels_at_gamma_ev": 2.779, "failures": [], "structure_from_the_learned_potential": {"cubic_cell_side_angstrom": 10.85, "positions_angstrom": {"Al": [[6.778, 10.263, 0.401], [7.827, 7.55, 5.779], [1.867, 7.096, 10.191], [1.107, 4.638, 3.271], [4.6, 6.228, 10.464], [10.419, 4.66, 9.65], [1.974, 5.846, 5.599], [7.495, 1.457, 2.25], [2.0, 2.535, 5.272], [3.878, 9.108, 1.126], [2.2, 10.469, 4.332], [4.025, 0.443, 9.504], [10.556, 9.446, 5.435]], "In": [[2.338, 3.152, 8.066], [6.819, 4.103, 4.971], [9.086, 7.55, 0.508], [9.838, 4.163, 6.209], [7.288, 4.944, 8.826], [5.223, 2.607, 0.257], [9.65, 6.539, 3.739], [4.929, 0.548, 3.652], [1.152, 9.959, 10.211], [1.605, 7.779, 2.651], [5.684, 8.494, 8.656], [1.806, 4.109, 0.433], [7.801, 0.952, 5.441], [4.534, 5.729, 7.098], [8.883, 9.328, 8.518], [0.588, 7.195, 7.68], [7.022, 8.724, 2.955], [2.222, 1.195, 1.775], [0.097, 0.752, 7.323], [7.169, 5.081, 1.53], [7.646, 1.393, 9.374], [2.775, 9.432, 7.229], [4.325, 8.033, 4.917], [9.894, 3.0, 2.066], [10.035, 10.166, 2.214], [4.149, 5.593, 2.842], [5.211, 2.094, 7.076]], "O": [[9.241, 4.409, 8.333], [9.622, 0.086, 5.751], [6.939, 1.032, 7.429], [9.195, 8.316, 4.837], [1.018, 6.387, 4.031], [6.017, 4.226, 6.984], [7.57, 8.026, 7.443], [1.982, 8.29, 8.899], [4.43, 10.21, 8.19], [0.536, 0.268, 0.991], [0.27, 5.684, 6.36], [1.753, 0.308, 8.584], [0.347, 6.279, 9.607], [3.263, 2.261, 6.427], [6.828, 3.242, 9.929], [8.243, 9.35, 1.413], [2.044, 7.684, 6.106], [0.927, 3.499, 9.444], [5.689, 1.76, 2.132], [0.612, 2.611, 6.468], [7.975, 6.808, 2.387], [8.018, 5.948, 10.58], [5.661, 0.598, 10.266], [1.337, 10.39, 5.956], [10.428, 7.837, 2.092], [8.435, 2.939, 5.452], [3.239, 2.636, 0.717], [7.852, 3.242, 2.116], [2.624, 5.099, 7.266], [7.835, 0.856, 0.592], [3.828, 10.057, 5.08], [7.024, 0.016, 3.643], [1.104, 3.052, 2.254], [2.226, 5.409, 2.059], [3.807, 5.998, 4.971], [5.603, 9.606, 1.608], [5.832, 2.001, 5.033], [5.55, 6.106, 8.969], [9.435, 0.519, 8.746], [3.809, 7.762, 2.743], [2.075, 8.252, 0.689], [5.991, 4.964, 3.366], [2.933, 5.714, 10.24], [4.588, 7.803, 7.029], [2.217, 1.354, 4.015], [10.359, 4.413, 0.537], [4.595, 7.968, 10.633], [4.079, 2.204, 8.967], [7.202, 9.315, 9.805], [1.997, 4.162, 4.694], [10.184, 4.511, 3.593], [3.218, 10.52, 0.026], [0.692, 9.546, 3.769], [6.425, 8.019, 4.767], [10.414, 8.876, 7.161], [3.156, 10.323, 2.624], [9.223, 1.153, 2.866], [8.233, 5.823, 5.458], [10.176, 8.811, 10.093], [5.158, 5.093, 0.844]]}}, "structure_relaxed_by_dft": {"cubic_cell_side_angstrom": 10.792, "positions_angstrom": {"Al": [[6.639, 10.261, 0.407], [7.763, 7.531, 5.758], [1.894, 6.921, 10.08], [1.122, 4.583, 3.157], [4.601, 6.104, 10.364], [10.345, 4.565, 9.574], [1.981, 5.879, 5.43], [7.363, 1.449, 2.34], [2.091, 2.535, 5.195], [3.836, 8.927, 1.113], [2.15, 10.385, 4.353], [3.835, 0.498, 9.482], [10.452, 9.458, 5.487]], "In": [[2.389, 3.303, 7.976], [6.824, 4.136, 4.935], [8.992, 7.541, 0.531], [9.862, 4.137, 6.121], [7.278, 4.932, 8.729], [5.193, 2.625, 0.28], [9.644, 6.556, 3.755], [4.849, 0.749, 3.852], [1.114, 9.79, 10.184], [1.587, 7.969, 2.645], [5.648, 8.488, 8.618], [1.77, 3.894, 0.376], [7.813, 0.985, 5.422], [4.51, 5.743, 7.026], [8.849, 9.325, 8.452], [0.628, 7.089, 7.589], [6.888, 8.683, 2.936], [2.181, 1.007, 1.733], [0.203, 0.842, 7.417], [7.163, 5.049, 1.521], [7.676, 1.398, 9.387], [2.807, 9.373, 7.194], [4.27, 7.995, 4.831], [9.806, 2.925, 2.103], [9.876, 10.126, 2.263], [4.11, 5.497, 2.797], [5.262, 2.114, 7.158]], "O": [[9.219, 4.367, 8.22], [9.568, 0.128, 5.939], [6.991, 1.032, 7.435], [9.116, 8.33, 4.847], [1.113, 6.374, 3.827], [6.01, 4.253, 6.951], [7.526, 8.003, 7.427], [2.014, 8.154, 8.801], [4.41, 10.225, 8.175], [0.421, 0.214, 0.967], [0.224, 5.773, 6.101], [1.867, 0.31, 8.677], [0.37, 6.147, 9.509], [3.358, 2.397, 6.363], [6.815, 3.236, 9.849], [8.105, 9.322, 1.399], [2.061, 7.747, 5.878], [0.881, 3.374, 9.299], [5.554, 1.784, 2.204], [0.692, 2.616, 6.378], [7.948, 6.783, 2.387], [8.006, 5.901, 10.509], [5.528, 0.645, 10.244], [1.391, 10.455, 6.009], [10.348, 7.912, 2.109], [8.446, 2.953, 5.375], [3.167, 2.404, 0.606], [7.771, 3.219, 2.2], [2.521, 5.256, 7.182], [7.709, 0.898, 0.67], [3.843, 10.032, 5.008], [6.904, 0.037, 3.682], [1.072, 2.892, 2.286], [2.275, 5.19, 1.926], [3.821, 5.94, 4.925], [5.481, 9.577, 1.607], [5.87, 2.095, 5.103], [5.553, 6.101, 8.878], [9.5, 0.533, 8.838], [3.875, 7.623, 2.658], [2.053, 8.054, 0.628], [5.97, 4.973, 3.33], [2.961, 5.529, 10.067], [4.541, 7.821, 6.977], [2.522, 1.322, 3.962], [10.284, 4.232, 0.5], [4.587, 7.844, 10.576], [4.038, 2.285, 8.918], [7.151, 9.374, 9.736], [2.008, 4.154, 4.605], [10.15, 4.525, 3.519], [3.158, 10.379, 0.099], [0.518, 9.645, 3.88], [6.361, 7.978, 4.758], [10.423, 8.806, 7.161], [2.741, 9.9, 2.62], [9.097, 1.135, 2.986], [8.19, 5.819, 5.435], [10.107, 8.68, 9.997], [5.156, 4.937, 0.78]]}}, "run_times": ["melt and quench on the learned potential PET-MAD-S 1.6 (with VASP's single points, to correct its pressure), 6 runs (100 atoms): 2,156 to 4,961 s each on 16 vCPUs (AMD EPYC, Intel Xeon).", "r²SCAN+rVV10 relaxation in VASP, 6 runs (100 atoms): 481 to 3,356 s each on 16 vCPUs (AMD EPYC).", "r²SCAN response to a field in VASP, 4 runs (100 atoms): 1,282 to 1,929 s each on 16 vCPUs (AMD EPYC).", "r²SCAN+rVV10 force constants in VASP, 4 runs (100 atoms): 610 to 1,053 s each on 16 vCPUs (AMD EPYC).", "r²SCAN+rVV10 elastic constants in VASP, 6 runs (100 atoms): 1,177 to 1,981 s each on 16 vCPUs (AMD EPYC, Intel Xeon).", "HSE06 levels in VASP, 4 runs (100 atoms): 142 to 328 s each on 16 vCPUs (AMD EPYC, Intel Xeon).", "r²SCAN optical spectrum in VASP, 4 runs (100 atoms): 1,002 to 1,606 s each on 16 vCPUs (AMD EPYC, Intel Xeon)."]}